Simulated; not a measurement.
{"material": "amorphous Ca₀.₈Si₀.₂O₁.₀₃N₀.₁₁ on 4H-SiC", "family": "amorphous insulators on GaN and silicon carbide", "design": {"channel": "4H-SiC", "host": "Ca", "guest": "Si", "share": 0.2, "nitrogen": 0.1}, "what": "one cell of amorphous Ca₀.₈Si₀.₂O₁.₀₃N₀.₁₁", "formula": "Ca43N6O56Si11", "method": "Quenched from the melt with the learned potential PET-MAD, which also gave the vibrations, and relaxed with its cell in r²SCAN (our DFT code). The gap with vibrations is from one snapshot, so its difference from the gap at rest is noisy. A gap is at Γ. It passes over one filled level for every 20 anions, and up to as many empty ones that are spread over fewer than ten atoms. The optical permittivity is from r²SCAN in VASP.", "check_against_measurements": {"summary": "Barriers for holes were compared with 18 photoemission values from three groups, mostly of simple oxides on GaN. A change of insulator within one group's values was 0.63 eV off, against 1.03 eV for predicting no change, but among the metal oxides alone it was hardly better than predicting no change. Barriers for electrons failed the same check (1.6 eV off, no better than no change), and oxynitrides, the interface's own dipole and the other properties are unchecked.", "properties": {"barrier for holes": {"bar": "missed, with an error in a change of 0.63 eV, where 0.5 was allowed and predicting no change gives 1.03", "least_change_taken_as_resolved": "0.65 eV"}}, "failed": {"barrier for electrons": "an error in a change of 1.63 eV, against a bar of 0.50 and 1.60 for predicting no change"}}, "caveats": ["By our own rule, a cell is partly crystallised if its cations' strongest Bragg peak is over half a perfect crystal's. Glassy ones have 0.15 to 0.4 of it, and some lie between.", "The hybrid's gaps of these glasses can miss those of real films by about 2 eV either way. Silica's is 9.9 eV against a measured 8.9 (Afanas'ev and Stesmans, 2000), and MgO's barriers on GaN are 2.3 eV for holes and 0.1 for electrons, against a measured 1.2 and 2.8 (Supardan and colleagues, 2019)."], "caution": "Some of these results are doubtful; see the notes after them.", "quench_ps": 13.8, "partly_crystallised": false, "gap_ev": {"r2scan": 2.719, "hse06": 3.557, "dielectric_dependent_pbe0": 4.835, "dielectric_dependent_pbe0_with_vibrations": 4.882}, "cations": {"Ca": {"anions_around": 5.326, "median_bond_angstrom": 2.358}, "Si": {"anions_around": 4.0, "median_bond_angstrom": 1.65}}, "largest_force_left_ev_angstrom": 0.032, "structure_from_learned_potential": {"lattice_angstrom": [[12.184, 0.0, 0.0], [0.0, 12.184, 0.0], [0.0, 0.0, 12.184]], "sites_fractional": [["O", 0.2741, 0.0122, 0.7829], ["Ca", 0.8965, 0.7168, 0.3257], ["O", 0.469, 0.9617, 0.001], ["Ca", 0.1426, 0.3435, 0.9651], ["Ca", 0.229, 0.7449, 0.4379], ["O", 0.8089, 0.4261, 0.7587], ["Si", 0.9186, 0.2034, 0.0112], ["Ca", 0.6636, 0.3953, 0.4833], ["Ca", 0.0467, 0.4178, 0.7343], ["O", 0.4208, 0.4377, 0.16], ["O", 0.7471, 0.4741, 0.3338], ["Si", 0.358, 0.7355, 0.2273], ["N", 0.6528, 0.6584, 0.5584], ["O", 0.5545, 0.1664, 0.8679], ["Ca", 0.4624, 0.8822, 0.4121], ["N", 0.7416, 0.4507, 0.1109], ["O", 0.7312, 0.6569, 0.2237], ["Ca", 0.4964, 0.3123, 0.2913], ["O", 0.938, 0.2771, 0.3346], ["O", 0.3702, 0.3893, 0.8515], ["O", 0.5777, 0.2065, 0.1527], ["Ca", 0.2678, 0.3536, 0.525], ["O", 0.3767, 0.7821, 0.5409], ["Ca", 0.1591, 0.1148, 0.6893], ["O", 0.244, 0.5498, 0.4787], ["O", 0.9525, 0.3295, 0.9849], ["Ca", 0.6851, 0.1251, 0.5276], ["Ca", 0.6202, 0.6214, 0.3747], ["O", 0.5086, 0.477, 0.4315], ["Ca", 0.4495, 0.7766, 0.9267], ["Si", 0.1133, 0.546, 0.5179], ["Ca", 0.2713, 0.8572, 0.6803], ["Ca", 0.9895, 0.2486, 0.5109], ["O", 0.4981, 0.5354, 0.7376], ["O", 0.0894, 0.5957, 0.6424], ["Ca", 0.7481, 0.2836, 0.2142], ["O", 0.0787, 0.4136, 0.5207], ["O", 0.842, 0.3755, 0.5497], ["O", 0.7336, 0.9426, 0.9155], ["Si", 0.4702, 0.4908, 0.8608], ["Ca", 0.2558, 0.1319, 0.366], ["O", 0.9692, 0.0524, 0.3049], ["Ca", 0.0257, 0.9926, 0.1199], ["O", 0.8743, 0.6851, 0.0155], ["Ca", 0.2042, 0.1006, 0.939], ["O", 0.6369, 0.9675, 0.446], ["Ca", 0.6917, 0.6002, 0.7333], ["Ca", 0.4665, 0.2785, 0.0115], ["Si", 0.9697, 0.7609, 0.0636], ["O", 0.1022, 0.5077, 0.8873], ["O", 0.9175, 0.5456, 0.2263], ["N", 0.8896, 0.2176, 0.702], ["Ca", 0.5827, 0.0761, 0.2912], ["Ca", 0.7338, 0.8002, 0.0951], ["O", 0.6366, 0.7449, 0.9373], ["O", 0.9872, 0.0113, 0.6863], ["O", 0.0016, 0.1094, 0.9673], ["O", 0.6788, 0.2784, 0.6508], ["O", 0.876, 0.0955, 0.5143], ["Ca", 0.9215, 0.4552, 0.4018], ["Ca", 0.7558, 0.378, 0.9395], ["O", 0.7888, 0.1897, 0.9799], ["Si", 0.9908, 0.1785, 0.2632], ["O", 0.9246, 0.8273, 0.1741], ["N", 0.1718, 0.2675, 0.7969], ["O", 0.1303, 0.8467, 0.5529], ["Ca", 0.9862, 0.7392, 0.5761], ["Si", 0.6748, 0.8387, 0.8476], ["O", 0.1966, 0.9721, 0.0709], ["Ca", 0.4658, 0.6182, 0.5761], ["Ca", 0.1936, 0.813, 0.9878], ["Ca", 0.2901, 0.5574, 0.0695], ["O", 0.2692, 0.6369, 0.2482], ["O", 0.3214, 0.3083, 0.3551], ["O", 0.8785, 0.8412, 0.4594], ["Si", 0.8069, 0.3259, 0.6695], ["O", 0.1201, 0.1847, 0.2375], ["O", 0.2889, 0.2313, 0.0328], ["Ca", 0.5686, 0.5319, 0.0743], ["Ca", 0.9782, 0.5215, 0.0278], ["Ca", 0.6289, 0.0553, 0.041], ["Ca", 0.2446, 0.3123, 0.1863], ["O", 0.364, 0.2655, 0.6697], ["O", 0.1408, 0.1407, 0.5082], ["O", 0.2465, 0.4432, 0.6866], ["Ca", 0.3586, 0.9701, 0.1471], ["O", 0.5664, 0.8769, 0.7794], ["N", 0.0343, 0.6197, 0.4276], ["O", 0.0067, 0.8577, 0.9771], ["O", 0.4092, 0.0458, 0.3175], ["O", 0.7712, 0.7891, 0.7649], ["O", 0.3572, 0.7548, 0.0951], ["O", 0.1486, 0.4521, 0.1244], ["Ca", 0.3648, 0.5068, 0.3331], ["Ca", 0.028, 0.9816, 0.4827], ["Ca", 0.7075, 0.8415, 0.5829], ["Ca", 0.452, 0.0203, 0.8308], ["O", 0.473, 0.6964, 0.2839], ["O", 0.9148, 0.1839, 0.1483], ["O", 0.0804, 0.6892, 0.0901], ["O", 0.6456, 0.2351, 0.3824], ["N", 0.576, 0.4239, 0.9153], ["O", 0.4191, 0.5848, 0.9404], ["O", 0.3145, 0.8417, 0.2938], ["Ca", 0.0985, 0.5792, 0.2436], ["Ca", 0.9054, 0.9212, 0.8388], ["O", 0.6928, 0.9615, 0.1896], ["Si", 0.2838, 0.3342, 0.755], ["Ca", 0.8044, 0.9626, 0.3398], ["Ca", 0.7227, 0.1271, 0.8216], ["Ca", 0.5274, 0.3041, 0.7502], ["Ca", 0.2205, 0.5968, 0.783], ["Si", 0.7832, 0.5302, 0.2122], ["Si", 0.8833, 0.0873, 0.6492], ["O", 0.2806, 0.7605, 0.8354], ["O", 0.7694, 0.0234, 0.6817]]}, "structure_after_r2scan": {"lattice_angstrom": [[12.058, -0.136, -0.003], [-0.136, 12.161, -0.112], [-0.003, -0.112, 12.278]], "sites_fractional": [["O", 0.2708, 0.0074, 0.7866], ["Ca", 0.8998, 0.7187, 0.3272], ["O", 0.4708, 0.9607, 0.0064], ["Ca", 0.1497, 0.3453, 0.9654], ["Ca", 0.228, 0.7451, 0.4413], ["O", 0.8157, 0.4276, 0.7583], ["Si", 0.9156, 0.196, 0.0081], ["Ca", 0.6619, 0.404, 0.4845], ["Ca", 0.0396, 0.4087, 0.7402], ["O", 0.4229, 0.4385, 0.1607], ["O", 0.7452, 0.4742, 0.3311], ["Si", 0.3573, 0.7425, 0.2319], ["N", 0.657, 0.657, 0.5592], ["O", 0.5519, 0.1656, 0.8671], ["Ca", 0.4602, 0.8866, 0.4112], ["N", 0.7444, 0.4466, 0.1095], ["O", 0.7306, 0.655, 0.2223], ["Ca", 0.5004, 0.3166, 0.2907], ["O", 0.9343, 0.2756, 0.3288], ["O", 0.365, 0.3914, 0.8484], ["O", 0.5796, 0.2063, 0.1533], ["Ca", 0.2581, 0.345, 0.5242], ["O", 0.3797, 0.7847, 0.5423], ["Ca", 0.1664, 0.1114, 0.6837], ["O", 0.248, 0.5506, 0.4857], ["O", 0.959, 0.3197, 0.9826], ["Ca", 0.6798, 0.1309, 0.5269], ["Ca", 0.6185, 0.6278, 0.3735], ["O", 0.5089, 0.483, 0.4268], ["Ca", 0.4532, 0.7748, 0.932], ["Si", 0.1144, 0.547, 0.5195], ["Ca", 0.2738, 0.852, 0.6834], ["Ca", 0.9849, 0.2485, 0.5052], ["O", 0.4928, 0.541, 0.74], ["O", 0.0887, 0.5965, 0.6433], ["Ca", 0.7516, 0.2837, 0.2147], ["O", 0.076, 0.4148, 0.5142], ["O", 0.8401, 0.3763, 0.5472], ["O", 0.7384, 0.9487, 0.9135], ["Si", 0.4695, 0.4916, 0.8605], ["Ca", 0.254, 0.133, 0.3611], ["O", 0.9733, 0.0526, 0.3042], ["Ca", 0.0201, 0.9876, 0.1182], ["O", 0.8749, 0.6721, 0.0176], ["Ca", 0.198, 0.1003, 0.9363], ["O", 0.6349, 0.9706, 0.4456], ["Ca", 0.6946, 0.6031, 0.7337], ["Ca", 0.4712, 0.2758, 0.0123], ["Si", 0.972, 0.7523, 0.0612], ["O", 0.103, 0.5039, 0.8888], ["O", 0.9188, 0.5472, 0.2285], ["N", 0.8847, 0.2193, 0.6961], ["Ca", 0.584, 0.078, 0.2901], ["Ca", 0.7377, 0.7989, 0.0991], ["O", 0.642, 0.7492, 0.9401], ["O", 0.9845, 0.0152, 0.6804], ["O", 0.9861, 0.0941, 0.9584], ["O", 0.673, 0.2858, 0.6496], ["O", 0.8726, 0.0927, 0.5096], ["Ca", 0.9213, 0.4561, 0.4], ["Ca", 0.7568, 0.3766, 0.9365], ["O", 0.7832, 0.1904, 0.9805], ["Si", 0.9918, 0.1778, 0.2593], ["O", 0.9292, 0.8205, 0.1717], ["N", 0.1677, 0.2589, 0.801], ["O", 0.1321, 0.8512, 0.5571], ["Ca", 0.9851, 0.7396, 0.5801], ["Si", 0.6786, 0.841, 0.849], ["O", 0.193, 0.9745, 0.0682], ["Ca", 0.4665, 0.6209, 0.5776], ["Ca", 0.1948, 0.8135, 0.9852], ["Ca", 0.2929, 0.562, 0.0736], ["O", 0.2753, 0.6364, 0.2534], ["O", 0.3222, 0.3099, 0.3544], ["O", 0.8815, 0.8434, 0.46], ["Si", 0.8048, 0.3286, 0.6667], ["O", 0.1222, 0.1894, 0.2351], ["O", 0.2913, 0.2295, 0.0315], ["Ca", 0.5734, 0.5306, 0.0719], ["Ca", 0.9802, 0.5136, 0.0311], ["Ca", 0.6346, 0.0543, 0.0443], ["Ca", 0.2502, 0.3138, 0.1837], ["O", 0.3566, 0.2609, 0.6685], ["O", 0.1435, 0.1511, 0.5064], ["O", 0.2348, 0.4341, 0.686], ["Ca", 0.3548, 0.9716, 0.1473], ["O", 0.5661, 0.8755, 0.7853], ["N", 0.0399, 0.6229, 0.429], ["O", 0.0062, 0.8486, 0.9743], ["O", 0.4088, 0.0492, 0.3153], ["O", 0.7732, 0.792, 0.7649], ["O", 0.3554, 0.7586, 0.1], ["O", 0.1516, 0.4522, 0.1267], ["Ca", 0.3586, 0.502, 0.3377], ["Ca", 0.0287, 0.9807, 0.4835], ["Ca", 0.7081, 0.8437, 0.5853], ["Ca", 0.4495, 0.0149, 0.8388], ["O", 0.4771, 0.7205, 0.2883], ["O", 0.9176, 0.1753, 0.1434], ["O", 0.0856, 0.6856, 0.0874], ["O", 0.645, 0.238, 0.3833], ["N", 0.576, 0.4232, 0.9101], ["O", 0.4232, 0.5837, 0.9459], ["O", 0.3036, 0.8458, 0.2966], ["Ca", 0.1004, 0.5826, 0.2426], ["Ca", 0.9151, 0.934, 0.8438], ["O", 0.7006, 0.9646, 0.1914], ["Si", 0.2771, 0.3297, 0.7545], ["Ca", 0.8042, 0.9685, 0.3482], ["Ca", 0.7204, 0.1238, 0.8205], ["Ca", 0.5216, 0.3001, 0.7516], ["Ca", 0.221, 0.5907, 0.7823], ["Si", 0.7833, 0.5295, 0.2114], ["Si", 0.879, 0.088, 0.6441], ["O", 0.2848, 0.7564, 0.8366], ["O", 0.7624, 0.0246, 0.6755]]}, "notes_on_the_results": {"known_limit": "Against 12 measured cases on GaN and SiC, ten of this method's conduction edges were within about 0.8 eV, as often high as low. MgO's was about 3 eV too low, and that of an oxide of Al and Ti 1.5 eV too high. So a change in the barrier for electrons between insulators was no better than predicting none. "}, "run_times": ["r²SCAN and HSE06 on the channel's crystal in our DFT code (8 atoms): 8 s on 16 vCPUs (Intel Xeon).", "melt, quench and vibrations of the glass with PET-MAD, 6 runs (116 atoms): 1,900 to 2,046 s each on 4 vCPUs (AMD EPYC).", "r²SCAN relaxation of the glass in our DFT code, 6 runs (116 atoms): 122 to 689 s each on 16 vCPUs (AMD EPYC, Intel Xeon).", "levels of the glass in our DFT code, once with HSE06 and twice with dielectric-dependent PBE0, 6 runs (116 atoms): 315 to 653 s each on 16 vCPUs (AMD EPYC, Intel Xeon).", "melt and quench of the insulator on the channel with PET-MAD, 10 runs (287 atoms): 526 to 1,738 s each on 16 vCPUs (AMD EPYC, Intel Xeon).", "r²SCAN relaxation of the stack in our DFT code, 10 runs (383 atoms): 188 to 873 s each on 16 vCPUs (AMD EPYC, Intel Xeon)."]}